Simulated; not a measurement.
{"formula": "NiPt(CN)6", "space_group": "Fm-3m", "property": "magnetic ground state among collinear orders", "method": {"name": "r²SCAN", "program": "dft", "known_error": "On insulators without a U in our tests, it told rightly whether a magnet has a net moment or is an antiferromagnet in 124 of 135, missed measured ordered moments by 0.4 μB on average, and gave an order to 9 of 22 that really have none. Its competing phases and elements may have used one too. Put on one zero, their energies agreed within 0.13 meV per atom in nine of ten, but about one magnetic run in fifty ended in another state."}, "notes": ["The moments are spins alone, and a site's is that within a sphere whose radius is about 0.4 of its atom's shortest bond.", "The values with spin–orbit coupling rest on a further run, with no atom moved and the spins started along c. All the others leave it out."], "caution": "Some of these results are doubtful; see the notes after them.", "structure": {"cell": {"a": 10.404}, "sites": [["Ni", "4a", 0, 0, 0], ["Pt", "4b", 0.5, 0.5, 0.5], ["C", "24e", 0.3068, 0, 0], ["N", "24e", 0.1963, 0, 0]], "relaxed_in": "r²SCAN", "starting_structure": "a calculated one from the Materials Cloud three-dimensional crystals database, as copied in the data set Massive Atomic Diversity"}, "values": {"magnetic_order": "antiferromagnetic", "kind_of_order_is_decided_in_this_method": true, "net_moment_μB_per_formula_unit": 0.0, "site_moments_μB": {"Ni": [1.69, -1.69], "N": [0.03, -0.03]}, "with_spin_orbit": {"sizes_of_spin_moments_μB": {"Ni": 1.69}}, "without_it_on_the_same_k_points": {"sizes_of_spin_moments_μB": {"Ni": 1.69}}, "list_of_orders": [{"order": "the ground state's order (spins opposed in half of the Ni–Ni pairs at 7.36 Å)", "energy_meV_per_magnetic_atom": -1.6}, {"order": "spins opposed in 2/3 of the Ni–Ni pairs at 7.36 Å", "energy_meV_per_magnetic_atom": -0.1}, {"order": "parallel spins", "energy_meV_per_magnetic_atom": 0}, {"order": "no moments", "energy_meV_per_magnetic_atom": 1967}]}, "ground_state": {"method": "r²SCAN", "program": "dft", "energy_above_hull_meV_per_atom": 349}, "notes_on_the_results": {"notes": ["By their coarse meshes of k-points, the list's energies can be several meV off.", "Spins are opposed in half of the Ni–Ni pairs at 7.36 Å and in all at 10.40 Å. The spins form alternating (111) layers, 6.0 Å apart. With its spins parallel, the net moment is 2.00 μB per formula unit, which counts the spin outside the spheres too. The spins lie 7.4 Å or more apart and hardly couple, so they would be paramagnetic at all but the lowest temperatures.", "This is the lowest state found from four collinear starts. The list's distances and energies, per Ni, are from rougher runs with fewer k-points, on the structure relaxed from parallel spins. With the full k-points, and relaxed only where that promised a gain, this state lies 1.6 meV per Ni below parallel spins. Relaxing this order promised next to no gain, so its structure is the one to which the parallel start relaxed. In the list, the state at +1967 is a metal.", "Without a U, the gap in r²SCAN of a compound with moments on an open d shell can be several times too narrow."]}}